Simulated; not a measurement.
{"material": "amorphous La₅₃Al₂₉Sr₁₈ oxide", "nominal_atomic_percent": {"Al": 12.03, "La": 21.99, "O": 58.51, "Sr": 7.47}, "how_its_cells_were_made": "The learned potential PET-MAD-S 1.6 cooled 6 melts of about 100 atoms (starting temperature 3700 to 4400 K) at 81 to 96 K/ps, with its pressure corrected to DFT's, to 45% of their starting temperature, and then to 300 K in a few ps. VASP, in r²SCAN+rVV10 without spin, then relaxed each glass's atoms and volume at 0 K. Springs kept the hot anions from pairing. So fast a quench leaves more disorder than a real glass has, and the composition may really crystallise or unmix.", "cell": "Number 4 of 6. One cell's values scatter about the glass's.", "atoms_in_the_cell": {"Al": 12, "La": 22, "O": 59, "Sr": 8}, "structure": {"method": "A learned potential's quench, last relaxed in r²SCAN+rVV10 by our DFT code.", "cubic_cell_side_angstrom": 11.625, "positions_angstrom": {"Al": [[11.6, 6.71, 6.05], [2.82, 2.22, 8.36], [7.49, 7.75, 4.5], [7.47, 8.46, 1.63], [11.41, 7.02, 9.37], [4.6, 2.05, 5.97], [2.11, 6.76, 2.01], [6.73, 11.46, 0.91], [6.24, 1.71, 2.99], [10.83, 11.16, 7.85], [5.01, 7.18, 3.07], [7.96, 9.28, 7.35]], "La": [[6.03, 4.14, 8.68], [3.69, 3.77, 2.71], [6.44, 4.33, 4.92], [2.05, 9.66, 8.18], [5.28, 0.01, 8.68], [9.54, 0.1, 2.07], [8.75, 5.86, 6.82], [5.6, 7.88, 8.65], [9.96, 10.09, 5.02], [8.3, 1.48, 6.89], [4.04, 2.09, 11.45], [11.08, 3.61, 8.52], [1.48, 0.41, 2.35], [1.62, 4.21, 5.18], [0.57, 8.93, 0.08], [10.16, 6.69, 3.02], [4.26, 9.38, 0.09], [1.63, 8.9, 4.34], [4.9, 10.35, 4.94], [10.03, 3.04, 4.25], [0.19, 3.68, 0.93], [0.56, 0.76, 10.44]], "O": [[0.24, 10.64, 6.52], [3.3, 9.08, 6.17], [8.07, 6.11, 4.33], [8.0, 8.12, 8.65], [4.41, 2.32, 9.15], [11.56, 10.54, 3.39], [11.52, 5.43, 10.14], [9.22, 10.51, 7.45], [4.42, 0.36, 6.42], [8.29, 8.37, 5.92], [4.03, 4.65, 4.93], [8.0, 1.02, 0.66], [1.36, 7.82, 9.46], [2.8, 7.27, 0.47], [5.73, 7.8, 4.58], [5.69, 8.28, 1.87], [10.03, 4.56, 2.22], [3.51, 4.23, 0.27], [7.3, 1.01, 8.92], [6.89, 4.43, 10.93], [10.8, 2.62, 10.75], [5.48, 5.54, 2.62], [5.07, 2.09, 4.27], [5.37, 11.5, 11.42], [7.62, 2.75, 3.39], [3.27, 7.38, 3.26], [11.54, 10.4, 9.26], [1.67, 3.21, 9.19], [7.71, 9.96, 0.75], [2.32, 0.52, 8.57], [10.93, 6.66, 7.69], [10.44, 1.19, 8.3], [0.11, 2.83, 6.15], [11.14, 8.05, 5.02], [8.27, 8.75, 3.25], [6.01, 7.95, 10.74], [6.37, 10.0, 7.21], [6.37, 11.61, 2.67], [5.43, 2.5, 1.64], [4.1, 9.61, 9.34], [4.51, 5.86, 9.07], [0.64, 7.74, 2.22], [8.72, 4.43, 8.71], [1.68, 6.51, 6.02], [1.64, 5.12, 2.45], [2.01, 2.33, 3.72], [9.29, 0.69, 4.84], [6.05, 2.69, 6.72], [10.82, 10.92, 0.32], [3.07, 2.66, 6.67], [2.89, 10.82, 3.89], [8.28, 6.95, 1.21], [2.18, 10.57, 0.28], [8.6, 3.62, 5.98], [10.39, 7.97, 10.45], [6.41, 5.77, 6.94], [11.02, 1.81, 2.29], [10.86, 5.39, 5.12], [1.81, 1.89, 0.56]], "Sr": [[4.03, 6.66, 6.15], [9.09, 10.0, 10.28], [2.37, 5.51, 10.13], [8.53, 6.4, 10.48], [1.64, 0.84, 5.76], [5.16, 5.97, 0.13], [8.42, 2.43, 10.48], [7.59, 4.47, 1.68]]}}, "density": {"method": "The volume that VASP's r²SCAN+rVV10 gave after the learned potential's quench.", "known_error": "It was 4% from the measured density (root mean square) in 45 oxide glasses and dense films.", "g_per_cm3": 5.31}, "thermal_conductivity": {"method": "Calculated by the harmonic theory of Allen and Feldman, in r²SCAN+rVV10 without spin, by our plane-wave PAW DFT code. That relaxed the cell's atoms again at its volume, to 0.003 eV/Å, and found its force constants by perturbation theory, at 500 eV and Γ. They were interpolated to 4×4×4 wavevectors, with the long-ranged forces of the Born charges. A mode's diffusivity sums its couplings to the others by the heat flux, and we gave that sum's delta function a Gaussian's standard deviation of 0.89 meV, which is four spacings of the lower half of the modes. The modes have Bose–Einstein statistics, and the structure is frozen at every temperature. Anharmonicity, the long free paths of sound waves, any electrons' heat and a film's interfaces are left out.", "known_error": "It usually reads low, and it failed its check on films. For about 55 bulk oxide glasses at room temperature, it gave a median 0.8 of the measured value, and 0.65 to 1.1 for eight in ten. About a quarter of those were measured as diffusivities, which we multiplied by our own heat capacities. For 19 oxide and nitride films the median was 0.8 too, but that range was 0.5 to 1.6, and it predicted the changes between one laboratory's films no better than assuming none. In–Zn and In–Ga–Zn oxides read 0.45 to 0.75, and no oxide of Hf or Zr could be checked. Other temperatures are nearly unchecked, and the cold values can be much lower still, as Si₃N₄'s was at 100 K.", "at_300_k_w_per_m_k": 0.738, "along_x_y_and_z_at_300_k_w_per_m_k": [0.713, 0.721, 0.781], "by_temperature_w_per_m_k": {"100 K": 0.42, "150 K": 0.555, "200 K": 0.642, "250 K": 0.7, "300 K": 0.738, "400 K": 0.784, "500 K": 0.809, "600 K": 0.824}}, "dielectric_response": {"method": "Perturbation theory in r²SCAN+rVV10 by our DFT code, on a shifted 2×2×2 mesh, with the ions' part from the harmonic modes at Γ. One soft mode can dominate that part in a cell.", "known_error": "These weren't themselves checked against measurements. In 356 oxide cells both constants were a median 2% above those of a method in VASP, whose static constant erred by about 25% against measured oxides. That one was 1.6 to 1.8 times too high for five of nine films with much La or Zr, and only 0.4 to 0.6 of the four highest measured constants, those of Nb₂O₅, SrTa₂O₆, LaLuO₃ and a bismuth borate.", "electronic_dielectric_constant": 3.74, "static_dielectric_constant": 19.3, "mean_born_charges_e": {"Al": 2.6, "La": 3.95, "O": -2.34, "Sr": 2.48}}, "run_times": ["r²SCAN+rVV10 relaxation, perturbation theory with a field and Allen–Feldman sums in our DFT code (101 atoms): 601 s on 16 vCPUs (AMD EPYC)."]}